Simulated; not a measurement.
{"formula": "HgCl", "space_group": "I4/mmm", "property": "Bader charges", "method": {"name": "r²SCAN+rVV10, with Bader's analysis of the density", "program": "our DFT code", "known_error": "In our tests on over 100 crystals, our DFT code's and VASP's mean charges of an element differed by 0.01 e in the median, and by about 0.3 e at most, in perchlorates, where our DFT code's match a calculation with all the electrons."}, "notes": ["A Bader charge is not an oxidation state: in a salt it's usually smaller, and in an alloy it also counts how the atoms share the space.", "Our own script averages the atoms' charges, and gives any maximum of the density on a bond between two like atoms of a non-metal or metalloid to those atoms.", "The values leave out spin–orbit coupling.", "The remaining notes are on the crystal's structure and ground state.", "In a crystal of molecules, the gap in r²SCAN+rVV10 was typically 35 to 45% narrower than by G₀W₀ in our tests."], "values": {"mean_charges_e": {"Hg": 0.54, "Cl": -0.54}, "mean_basin_volumes_Å3": {"Hg": 26.4, "Cl": 27.2}}, "structure": {"cell": {"a": 4.411, "c": 11.015}, "sites": [["Hg", "4e", 0, 0, 0.1161], ["Cl", "4e", 0, 0, 0.3389]], "relaxed_in": "r²SCAN+rVV10", "starting_structure": "a measured one from the Crystallography Open Database"}, "ground_state": {"method": "r²SCAN+rVV10", "program": "our DFT code", "energy_above_hull_meV_per_atom": 0, "magnetic_order": "none"}, "run_times": {"this_property": ["Our DFT code, r²SCAN+rVV10 single point with Bader charges (4 atoms, 400 k-points): 9 s on 4 vCPUs (AMD EPYC)."]}}